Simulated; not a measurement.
{"formula": "Ba2ScO3F", "space_group": "I4mm", "property": "point defect", "of": {"defect": "K on Ba's site", "site": ["Ba", "2a", 0, 0, 0]}, "method": {"name": "r²SCAN supercell at one k-point, searched from several starting structures in PBEsol, relaxed in VASP, given its energies by single points in our DFT code, corrected for its size, and set against HSE06's band edges", "program": "VASP 6.6.1 for the supercells' structures, with our DFT code for their energies, our DFT code for the band edges and the permittivity, and pydefect 0.10.1 for the correction", "known_error": "Twenty-four acceptors' levels were 0.26 eV from measured ones on average, and mostly too deep, and localised holes were up to 0.8 eV too deep; formation energies were 0.5 eV off for Schottky and Frenkel pairs, nearly all in halides, and a like calculation of neutral oxygen vacancies was 0.8 eV off. All those tests but the oxygen vacancies' had VASP's energies for the supercells, and not our DFT code's. The cells weren't relaxed again in our DFT code, which would usually change the energies only slightly. A capture's relaxation and emission peak are more sensitive to that."}, "notes": ["Charges from +1 to −1 were calculated, in a supercell of 63 atoms whose images lie 11.1 Å apart. There, at one mean-value k-point, away from Γ, VASP relaxed nine defect structures with PBEsol, and then, with r²SCAN, the best at each charge that the defect held. A relaxation stops, often at its first step in the second functional, once it is predicted to gain under 4 meV more in the first or 8 meV in the second, and that gain is counted. One that runs out of steps may have up to 50 meV left. The size correction (after Kumagai and Oba) uses a static permittivity of 12 to 21 by axis. Of two sites it is on the one that is lowest at a charge of −1, by 0.06 eV in PBEsol. Its other charges were started only there, and on another site its levels may differ.", "The remaining notes are on the crystal's structure and ground state.", "The gap in r²SCAN is typically 20 to 30% too narrow, by our tests."], "caution": "Some of these results are doubtful; see the notes after them.", "structure": {"cell": {"a": 4.148, "c": 13.523}, "sites": [["Ba", "2a", 0, 0, 0], ["Ba", "2a", 0, 0, 0.275], ["Sc", "2a", 0, 0, 0.6258], ["O", "2a", 0, 0, 0.4764], ["O", "4b", 0, 0.5, 0.1447], ["F", "2a", 0, 0, 0.8036]], "relaxed_in": "r²SCAN", "starting_structure": "a calculated one from the Materials Project"}, "values": {"host_band_gap_eV": 5.04, "stable_charges": [0, -1], "further_charges_may_be_stable": true, "transition_levels": [{"charges": "0/-1", "above_valence_band_eV": 0.67, "below_conduction_band_eV": 4.37, "kind": "hole localised at the defect"}], "formation_energy_with_fermi_level_at_valence_band_top_eV": {"0": 1.37, "-1": 2.04}, "formation_energy_with_fermi_level_in_mid_gap_eV": -0.48, "growth_for_these_energies": {"favours_the_defect": "most", "chemical_potentials_from_elements_at_0_K_eV": {"K": -1.54, "Ba": -4.42}, "in_equilibrium_with": ["O₂ gas at 1000 K and 1 bar", "solid KF from the Materials Project", "solid KScO₂ from the Materials Project"]}, "unpaired_electrons": {"0": 1, "-1": 0}, "capture_of_a_carrier": {"charge_before": 0, "captures": "electron", "zero_phonon_line_eV": 4.37, "relaxation_energy_eV": 0.84, "mean_phonon_energy_meV": 54, "huang_rhys_factor": 15.5, "classical_barrier_to_nonradiative_capture_eV": 3.72, "emission_peak_if_radiative_eV": 3.53, "emission_width_at_300_K_eV": 0.57}}, "ground_state": {"method": "r²SCAN", "program": "our DFT code", "energy_above_hull_meV_per_atom": 0, "magnetic_order": "none"}, "notes_on_the_results": {"notes": ["Aligned by the mean electrostatic potential, HSE06's valence-band top lies 0.72 eV below r²SCAN's, and its conduction-band bottom 0.35 eV above r²SCAN's, whose gap is 3.97 eV with the supercell's settings. Unless it is said below, a deep level stays put while those edges move, so its depth changes by that edge's shift.", "The formation energies and levels are from single points in our DFT code with r²SCAN, at the same k-point, on the structures that VASP relaxed: the perfect cell's and the defect's at a charge of −1, and also as the trapped hole distorts it. The elements' energies are our DFT code's too, as the chemical potentials are. The structures, the spins, the orbitals that decide which states count and the relaxation that follows a capture are VASP's. So are r²SCAN's own gap and band edges above, and the energy by which the perfect crystal traps a carrier, which therefore compares only roughly with the energies here.", "At the level (0/−1) the hole is localised on a single O (one with 3 Ba, 1 K and 2 Sc neighbours). Its energy is taken from the orbital that it empties, in the distorted cell with that orbital filled, since r²SCAN would spread it out, and moves with the valence-band top from r²SCAN to HSE06. It isn't known whether the defect can turn positive, since no starting structure put a second hole into the first one's distortion.", "At a charge of −1, it has 1 F at 2.63 Å and 8 O at 2.91 to 3.08 Å, where Ba had 1 F at 2.66 Å and 8 O at 2.85 to 2.95 Å. At a charge of 0 the defect has the localised hole. 58% of its orbital is on one O, with 23% in all on three more O nearby. The first O's 2 bonds to Sc, of 2.08 Å, lengthen by 0.07 Å, its 3 bonds to Ba, of 2.69 to 2.81 Å, lengthen by between 0.06 and 0.11 Å, and its bond to K, of 2.91 Å, hardly changes.", "At a charge of 0 the defect can capture an electron from the conduction-band bottom, which frees 4.37 eV. The atoms then move, by 2.0 amu^½ Å in mass-weighted distance, and give 0.84 eV to phonons, so the emission peaks at 3.53 eV. Of that relaxation, 0.35 eV is the correction for the cell's size, mostly for the ions' polarisation beyond it. The motion and its forces are only those within the cell. By the forces that set off that motion, the phonons' mean energy is 54 meV, and so the Huang–Rhys factor is 15. That makes the band 0.50 eV wide at half its height in the cold, and 0.57 eV at 300 K. The two states' parabolas cross 3.7 eV up, which is the classical barrier to capture without light. Any error in HSE06's gap passes into these energies. Stiff modes rule the phonons' mean energy, so the Huang–Rhys factor is a lower bound. In our tests in GaN, this method's emission peaks were 0.15 to 0.9 eV too low.", "By this method a hole also traps itself in the perfect crystal, by 0.35 eV, so no more than the rest of its depth binds it to the defect.", "F₂ and O₂ are taken as no richer than at 1000 K and 1 bar, and all else is at 0 K. With the Fermi level less than 3.00 eV below the conduction-band bottom its energy is below zero, so it would form until it had pushed the Fermi level back.", "Only the nearest neighbours are listed, so longer bonds may be left out. HSE06 often makes so wide a gap too narrow, by a few tenths of an eV or, in the widest, by over 2 eV, so levels may lie further from one edge or both than is given, and one just inside the true gap may be missed. The edges' error also passes into the formation energies of charged states, and of those with a shallow or localised carrier.", "Another form of this crystal is 4 meV per atom lower, so this one may be unstable to a distortion that this supercell can't hold."]}, "run_times": {"this_property": ["Our DFT code, r²SCAN single point (7 atoms, 72 k-points): 5 s on 4 vCPUs (Intel Xeon).", "Our DFT code, HSE06 single point with band energies (7 atoms, 75 k-points, bands at 2 k-points): 17 s on 16 vCPUs (Intel Xeon).", "Our DFT code, r²SCAN single point with band energies (7 atoms, 147 k-points, bands at 4 k-points): 5 s on 4 vCPUs (Intel Xeon).", "Our DFT code, r²SCAN DFPT Γ-point phonons, permittivity and Born charges with their ground state (7 atoms, 72 k-points, further k-points of its own for the field's response): 31 s on 4 vCPUs (AMD EPYC).", "pydefect, finite-size charge corrections, 19 runs: 2 to 3 s each on 4 vCPUs (AMD EPYC), summing to 44 s.", "Our DFT code, r²SCAN single point, 3 runs (63 atoms, 1 k-point): from 49 s to 53 s (charged cell) on 4 vCPUs (Intel Xeon), summing to 2.6 min.", "Our DFT code, r²SCAN single point with band energies (7 atoms, 147 k-points, bands at 19 k-points): 9 s on 4 vCPUs (Intel Xeon).", "Its runs, timed or not, include those on the perfect crystal, and any on an element, but not those behind its hull of competing phases."]}}